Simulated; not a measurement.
{"formula": "CoNi2", "space_group": "C2/m", "property": "orbital make-up of the electronic states", "method": {"name": "r²SCAN, with Löwdin's projections of the states", "program": "our DFT code", "known_error": "In our tests on 61 crystals, our DFT code and VASP agreed within 0.05 eV on a centre and 1 point on a share nine times in ten, but another choice of orbitals often changes a share by 10 to 60% of itself, and typically moves a centre by 0.1 eV, or by 0.3 for an early metal's d and 0.7 for a metal's p."}, "notes": ["Our DFT code projects the states on free atoms' orbitals, made orthogonal by Löwdin's method, and our own script averages over energy, so counts and shares are approximate.", "A shell's centre is the mean energy of the middle 80% of its filled states, over all its element's atoms, and its marks are the means around their 10% and 90% points. Its count includes its share of the bonds, so a formally empty shell has one too.", "Energies are from the Fermi level, and states are counted down to −12 eV. A shell may have gaps between its marks, so its centre is a mean and needn't be a level. Weight in a distant band can pull a mark far out, and the centre too.", "Densities of states are of both spins, and are converged to about 5%, except beside narrow peaks and in dips. Those at the Fermi level are averaged over about 0.1 eV, so beside a steep edge they take in its tail.", "The rest of the states lies in shells that aren't named, such as most elements' outer s, or in no orbital, as between the atoms. Most metals' empty p shells aren't projected on, so their neighbours' counts and shares take in part of that weight.", "The remaining notes are on the crystal's structure and ground state.", "r²SCAN puts the magnetic metals Cr, Fe and Co too low in energy beside many of their compounds, so one that has been made can seem unstable, most of all where that element is among its competing phases.", "r²SCAN can give a metal moments that are too large, or that the real one lacks, and can choose the wrong order."], "structure": {"cell": {"a": 8.197, "b": 2.445, "c": 7.018, "beta": 115.68}, "sites": [["Co", "4i", 0.3322, 0, 0.1676], ["Ni", "2a", 0, 0, 0], ["Ni", "2c", 0, 0, 0.5], ["Ni", "4i", 0.334, 0, 0.6672]], "relaxed_in": "r²SCAN", "starting_structure": "a calculated one from the Alexandria database"}, "values": {"filled_shells": {"Co 3d": {"electrons_per_atom": 7.7, "centre_eV": -2.93, "lower_mark_eV": -5.0, "upper_mark_eV": -0.9}, "Ni 3d": {"electrons_per_atom": 8.8, "centre_eV": -2.4, "lower_mark_eV": -4.4, "upper_mark_eV": -0.8}}, "states_at_the_fermi_level_per_eV_per_atom": 0.97, "mean_states_per_eV_per_atom_in_ranges_from_the_fermi_level": {"−1.5 to 0 eV": 1.53, "−0.3 to 0 eV": 1.01, "0 to 0.3 eV": 1.02, "0 to 1.5 eV": 0.87}, "shares_at_the_fermi_level_percent": {"Ni 3d": 58, "Co 3d": 32, "the rest": 9}, "states_at_the_fermi_level_per_eV_per_atom_of_its_element": {"Co 3d": 0.94, "Ni 3d": 0.84}}, "ground_state": {"method": "r²SCAN", "program": "our DFT code", "energy_above_hull_meV_per_atom": 24, "magnetic_order": "ferromagnetic"}, "notes_on_the_results": {"notes": ["Within 1.5 eV of the Fermi level the density of states, per eV and atom and averaged over about 0.1 eV, is highest (2.88) at −1.40 eV. Within 1.5 eV of the Fermi level it is lowest (0.33) at the upper end of that range.", "The remaining notes are on the crystal's structure and ground state.", "Another structure of this formula, one from Alexandria in space group Immm, lies 18 meV per atom below the crystal."]}, "run_times": {"this_property": ["Our DFT code, r²SCAN single point with density of states (6 atoms, 15×15×15 k-mesh, 29×29×29 k-mesh for the density of states, spin-polarised): 2.8 min on 16 vCPUs (AMD EPYC)."]}}